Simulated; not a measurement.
{"series": "Dopants on 6.25% of the In sites of InSb (9.0×10²⁰ cm⁻³)", "what_changes": "the dopant", "about": "These values are gathered from the members' own records, and the series may have further members that aren't given here. A pair of members is compared in the methods that have both. The methods disagree on it if two put it in opposite orders, each by more than any stated margin, and it's otherwise too close to tell if one is within that margin. Signs are counted likewise. A percentage is null where the mean size is within the margin. Agreement between methods doesn't show that they're right.", "quantities": [{"quantity": "free electrons for each dopant, with holes negative", "methods_and_checks": ["Plane-wave PAW calculations in VASP 6.6.1 (our patched build) of ordered supercells with the undoped lattice, on r²SCAN's structures (with rVV10 in a layered host), with no spin–orbit coupling. Our own script unfolds their bands onto the host's."], "members": [{"member": "Be", "HSE06": -1.0, "r²SCAN": -1.0, "TASK": -1.0, "LAK": -1.0}, {"member": "C", "note": "In HSE06, r²SCAN, TASK and LAK its carriers are neither clearly free nor clearly bound. In HSE06, r²SCAN, TASK and LAK a band edge isn't well defined."}, {"member": "Mg", "HSE06": -1.0, "r²SCAN": -1.0, "TASK": -1.0, "LAK": -1.0}, {"member": "Si", "note": "In HSE06, r²SCAN, TASK and LAK its effect on the Fermi level is uncertain. In r²SCAN the gap is inverted.", "HSE06": 1.0, "r²SCAN": 1.0, "TASK": 1.0, "LAK": 1.0}, {"member": "Zn", "HSE06": -1.0, "r²SCAN": -1.0, "TASK": -1.0, "LAK": -1.0}, {"member": "Ge", "note": "In HSE06 and LAK its carriers are neither clearly free nor clearly bound. In HSE06 and LAK a band edge isn't well defined. In r²SCAN the gap is inverted.", "r²SCAN": 1.0, "TASK": 1.0}, {"member": "Cd", "HSE06": -1.0, "r²SCAN": -1.0, "TASK": -1.0, "LAK": -1.0}, {"member": "Sn", "note": "In HSE06, r²SCAN, TASK and LAK it mixes so much with the band that its mass is rough.", "HSE06": 1.0, "r²SCAN": 1.0, "TASK": 1.0, "LAK": 1.0}], "agreement": {"margin": 0.15, "all methods": {"on_each_member's_sign": {"agree": 7, "disagree": 0}, "on_each_pair's_order": {"agree": 12, "disagree": 0, "too_close_to_tell": 9}}, "TASK against r²SCAN": {"on_each_member's_sign": {"agree": 7, "disagree": 0}, "on_each_pair's_order": {"agree": 12, "disagree": 0, "too_close_to_tell": 9}, "mean_difference": 0.0, "mean_absolute_difference_as_percent_of_the_mean_size": 0.0, "mean_absolute_difference_in_changes_between_members_as_percent_of_their_mean_size": 0.0}, "HSE06 against r²SCAN": {"on_each_member's_sign": {"agree": 6, "disagree": 0}, "on_each_pair's_order": {"agree": 8, "disagree": 0, "too_close_to_tell": 7}, "mean_difference": 0.0, "mean_absolute_difference_as_percent_of_the_mean_size": 0.0, "mean_absolute_difference_in_changes_between_members_as_percent_of_their_mean_size": 0.0}, "LAK against r²SCAN": {"on_each_member's_sign": {"agree": 6, "disagree": 0}, "on_each_pair's_order": {"agree": 8, "disagree": 0, "too_close_to_tell": 7}, "mean_difference": 0.0, "mean_absolute_difference_as_percent_of_the_mean_size": 0.0, "mean_absolute_difference_in_changes_between_members_as_percent_of_their_mean_size": 0.0}}}, {"quantity": "the change in the gap between the host's band edges, at the undoped lattice, in eV", "methods_and_checks": ["Plane-wave PAW calculations in VASP 6.6.1 (our patched build) of ordered supercells with the undoped lattice, on r²SCAN's structures (with rVV10 in a layered host), with no spin–orbit coupling. Our own script unfolds their bands onto the host's. None of these functionals has the carriers' dynamical screening, which narrows a real doped crystal's gap, and only the hybrid has part of their exchange. The gap's narrowing by carriers missed our check: for Si in β-Ga₂O₃ and Zn in GaAs, HSE06 gave only about 12% of that inferred from measurements, and the meta-GGAs about 5%. For 11 isovalent dopants in tetrahedral hosts and In₂O₃, HSE06's change of gap, with the lattice free, always had the measured sign, and a median error of 0.02 eV, or 18% (15 to 34% in the meta-GGAs). It missed our check on the differences between one host's dopants. The array's shape matters. For 147 dopants in two shapes of cell, scaled to one concentration, r²SCAN's change of gap differed by a median of 0.012 eV (28% of it), and for one in ten by over 0.04 eV, or more than its own size. The edges are the host's own, at Γ and at Γ, and each is the mean of any states that the dopant splits, at one k-point of the cell. Its own states, a split-off one or another valley may lie further into the gap."], "members": [{"member": "Be", "HSE06": 0.026, "r²SCAN": 0.059, "TASK": 0.064, "LAK": 0.025}, {"member": "C", "note": "In HSE06, r²SCAN, TASK and LAK its carriers are neither clearly free nor clearly bound. In HSE06, r²SCAN, TASK and LAK a band edge isn't well defined."}, {"member": "Mg", "HSE06": 0.119, "r²SCAN": 0.147, "TASK": 0.188, "LAK": 0.128}, {"member": "Si", "note": "In HSE06, r²SCAN, TASK and LAK its effect on the Fermi level is uncertain. In r²SCAN the gap is inverted.", "HSE06": -0.204, "r²SCAN": -0.161, "TASK": -0.171, "LAK": -0.175}, {"member": "Zn", "HSE06": -0.014, "r²SCAN": 0.006, "TASK": 0.01, "LAK": -0.012}, {"member": "Ge", "note": "In HSE06 and LAK its carriers are neither clearly free nor clearly bound. In HSE06 and LAK a band edge isn't well defined. In r²SCAN the gap is inverted.", "r²SCAN": -0.263, "TASK": -0.313}, {"member": "Cd", "HSE06": 0.008, "r²SCAN": 0.026, "TASK": 0.031, "LAK": 0.008}, {"member": "Sn", "note": "In HSE06, r²SCAN, TASK and LAK it mixes so much with the band that its mass is rough.", "HSE06": -0.14, "r²SCAN": -0.105, "TASK": -0.142, "LAK": -0.119}], "agreement": {"margin": 0.01, "all methods": {"on_each_member's_sign": {"agree": 5, "disagree": 0, "too_close_to_tell": 2}, "on_each_pair's_order": {"agree": 21, "disagree": 0}}, "TASK against r²SCAN": {"on_each_member's_sign": {"agree": 6, "disagree": 0, "too_close_to_tell": 1}, "on_each_pair's_order": {"agree": 21, "disagree": 0}, "mean_difference": -0.006, "mean_absolute_difference_as_percent_of_the_mean_size": 19.8, "mean_absolute_difference_in_changes_between_members_as_percent_of_their_mean_size": 20.7}, "HSE06 against r²SCAN": {"on_each_member's_sign": {"agree": 4, "disagree": 0, "too_close_to_tell": 2}, "on_each_pair's_order": {"agree": 15, "disagree": 0}, "mean_difference": -0.0295, "mean_absolute_difference_as_percent_of_the_mean_size": 35.1, "mean_absolute_difference_in_changes_between_members_as_percent_of_their_mean_size": 8.5}, "LAK against r²SCAN": {"on_each_member's_sign": {"agree": 4, "disagree": 0, "too_close_to_tell": 2}, "on_each_pair's_order": {"agree": 15, "disagree": 0}, "mean_difference": -0.0195, "mean_absolute_difference_as_percent_of_the_mean_size": 23.2, "mean_absolute_difference_in_changes_between_members_as_percent_of_their_mean_size": 5.6}}}, {"quantity": "the change in the gap once the lattice is free, in eV", "methods_and_checks": ["Plane-wave PAW calculations in VASP 6.6.1 (our patched build) of ordered supercells with the undoped lattice, on r²SCAN's structures (with rVV10 in a layered host), with no spin–orbit coupling. Our own script unfolds their bands onto the host's. None of these functionals has the carriers' dynamical screening, which narrows a real doped crystal's gap, and only the hybrid has part of their exchange. The gap's narrowing by carriers missed our check: for Si in β-Ga₂O₃ and Zn in GaAs, HSE06 gave only about 12% of that inferred from measurements, and the meta-GGAs about 5%. For 11 isovalent dopants in tetrahedral hosts and In₂O₃, HSE06's change of gap, with the lattice free, always had the measured sign, and a median error of 0.02 eV, or 18% (15 to 34% in the meta-GGAs). It missed our check on the differences between one host's dopants. The array's shape matters. For 147 dopants in two shapes of cell, scaled to one concentration, r²SCAN's change of gap differed by a median of 0.012 eV (28% of it), and for one in ten by over 0.04 eV, or more than its own size. The edges are the host's own, at Γ and at Γ, and each is the mean of any states that the dopant splits, at one k-point of the cell. Its own states, a split-off one or another valley may lie further into the gap. To that is added the undoped host's change of gap, in r²SCAN, under the strain that would free the doped cell."], "members": [{"member": "Be", "HSE06": 0.196, "r²SCAN": 0.229, "TASK": 0.235, "LAK": 0.196}, {"member": "C", "note": "In HSE06, r²SCAN, TASK and LAK its carriers are neither clearly free nor clearly bound. In HSE06, r²SCAN, TASK and LAK a band edge isn't well defined."}, {"member": "Mg", "HSE06": 0.144, "r²SCAN": 0.172, "TASK": 0.213, "LAK": 0.153}, {"member": "Si", "note": "In HSE06, r²SCAN, TASK and LAK its effect on the Fermi level is uncertain. In r²SCAN the gap is inverted.", "HSE06": -0.163, "r²SCAN": -0.121, "TASK": -0.131, "LAK": -0.135}, {"member": "Zn", "HSE06": 0.079, "r²SCAN": 0.099, "TASK": 0.103, "LAK": 0.081}, {"member": "Ge", "note": "In HSE06 and LAK its carriers are neither clearly free nor clearly bound. In HSE06 and LAK a band edge isn't well defined. In r²SCAN the gap is inverted.", "r²SCAN": -0.244, "TASK": -0.294}, {"member": "Cd", "HSE06": 0.029, "r²SCAN": 0.046, "TASK": 0.051, "LAK": 0.028}, {"member": "Sn", "note": "In HSE06, r²SCAN, TASK and LAK it mixes so much with the band that its mass is rough.", "HSE06": -0.198, "r²SCAN": -0.162, "TASK": -0.2, "LAK": -0.177}], "agreement": {"margin": 0.01, "all methods": {"on_each_member's_sign": {"agree": 7, "disagree": 0}, "on_each_pair's_order": {"agree": 21, "disagree": 0}}, "TASK against r²SCAN": {"on_each_member's_sign": {"agree": 7, "disagree": 0}, "on_each_pair's_order": {"agree": 21, "disagree": 0}, "mean_difference": -0.006, "mean_absolute_difference_as_percent_of_the_mean_size": 14.4, "mean_absolute_difference_in_changes_between_members_as_percent_of_their_mean_size": 16.3}, "HSE06 against r²SCAN": {"on_each_member's_sign": {"agree": 6, "disagree": 0}, "on_each_pair's_order": {"agree": 15, "disagree": 0}, "mean_difference": -0.0293, "mean_absolute_difference_as_percent_of_the_mean_size": 21.2, "mean_absolute_difference_in_changes_between_members_as_percent_of_their_mean_size": 6.2}, "LAK against r²SCAN": {"on_each_member's_sign": {"agree": 6, "disagree": 0}, "on_each_pair's_order": {"agree": 15, "disagree": 0}, "mean_difference": -0.0195, "mean_absolute_difference_as_percent_of_the_mean_size": 14.1, "mean_absolute_difference_in_changes_between_members_as_percent_of_their_mean_size": 3.7}}}, {"quantity": "the Fermi level's depth into the valence band, in eV", "methods_and_checks": ["Plane-wave PAW calculations in VASP 6.6.1 (our patched build) of ordered supercells with the undoped lattice, on r²SCAN's structures (with rVV10 in a layered host), with no spin–orbit coupling. Our own script unfolds their bands onto the host's. The rise of the absorption edge, or of the Fermi level over the valence edge, missed our check: for 10 donors in oxides and GaN, HSE06's was always above the measured one, by a median of 0.24 eV, or 82%, and the meta-GGAs' by 0.23 to 0.29 eV. It had the right order in 39 of the 41 pairs of one lab's samples that differ by over 0.05 eV. Between two shapes of cell, for 120 donors and acceptors in r²SCAN, the dopant's effect on the Fermi level differed by a median of 0.006 eV (2% of its depth), and for one in ten by over 0.04 eV (9%). Its effect on the mass differed by under 4% of the mass for nine in ten."], "members": [{"member": "Be", "HSE06": 0.307, "r²SCAN": 0.296, "TASK": 0.313, "LAK": 0.296}, {"member": "Mg", "HSE06": 0.299, "r²SCAN": 0.288, "TASK": 0.303, "LAK": 0.287}, {"member": "Zn", "HSE06": 0.31, "r²SCAN": 0.299, "TASK": 0.315, "LAK": 0.297}, {"member": "Cd", "HSE06": 0.303, "r²SCAN": 0.292, "TASK": 0.307, "LAK": 0.288}], "agreement": {"margin": 0.03, "all methods": {"on_each_member's_sign": {"agree": 4, "disagree": 0}, "on_each_pair's_order": {"agree": 0, "disagree": 0, "too_close_to_tell": 6}}, "r²SCAN against HSE06": {"on_each_member's_sign": {"agree": 4, "disagree": 0}, "on_each_pair's_order": {"agree": 0, "disagree": 0, "too_close_to_tell": 6}, "mean_difference": -0.011, "mean_absolute_difference_as_percent_of_the_mean_size": 3.6, "mean_absolute_difference_in_changes_between_members_as_percent_of_their_mean_size": null}, "TASK against HSE06": {"on_each_member's_sign": {"agree": 4, "disagree": 0}, "on_each_pair's_order": {"agree": 0, "disagree": 0, "too_close_to_tell": 6}, "mean_difference": 0.00475, "mean_absolute_difference_as_percent_of_the_mean_size": 1.6, "mean_absolute_difference_in_changes_between_members_as_percent_of_their_mean_size": null}, "LAK against HSE06": {"on_each_member's_sign": {"agree": 4, "disagree": 0}, "on_each_pair's_order": {"agree": 0, "disagree": 0, "too_close_to_tell": 6}, "mean_difference": -0.0128, "mean_absolute_difference_as_percent_of_the_mean_size": 4.2, "mean_absolute_difference_in_changes_between_members_as_percent_of_their_mean_size": null}}}, {"quantity": "the holes' optical mass, in free electron masses", "methods_and_checks": ["Plane-wave PAW calculations in VASP 6.6.1 (our patched build) of ordered supercells with the undoped lattice, on r²SCAN's structures (with rVV10 in a layered host), with no spin–orbit coupling. Our own script unfolds their bands onto the host's. The masses missed our check against measured plasma energies: for 10 pairs of host and dopant, HSE06's median error was 32%, and the meta-GGAs' 19 to 34%. In HSE06, Mo in In₂O₃ got no mass, and counts as a miss. P in Ge was within 1%, Sn in In₂O₃ about 10% too light, C in GaAs 45% too heavy, and Nb in SrTiO₃ 65% too light. Two labs' masses for Al in ZnO themselves differ by a factor of 1.8. Between two shapes of cell, for 120 donors and acceptors in r²SCAN, the dopant's effect on the Fermi level differed by a median of 0.006 eV (2% of its depth), and for one in ten by over 0.04 eV (9%). Its effect on the mass differed by under 4% of the mass for nine in ten."], "members": [{"member": "Be", "HSE06": 0.397, "r²SCAN": 0.407, "TASK": 0.394, "LAK": 0.411}, {"member": "Mg", "HSE06": 0.402, "r²SCAN": 0.414, "TASK": 0.403, "LAK": 0.419}, {"member": "Zn", "HSE06": 0.388, "r²SCAN": 0.396, "TASK": 0.383, "LAK": 0.401}, {"member": "Cd", "HSE06": 0.386, "r²SCAN": 0.396, "TASK": 0.383, "LAK": 0.4}], "agreement": {"margin": 0.03, "all methods": {"on_each_member's_sign": {"agree": 4, "disagree": 0}, "on_each_pair's_order": {"agree": 0, "disagree": 0, "too_close_to_tell": 6}}, "r²SCAN against HSE06": {"on_each_member's_sign": {"agree": 4, "disagree": 0}, "on_each_pair's_order": {"agree": 0, "disagree": 0, "too_close_to_tell": 6}, "mean_difference": 0.01, "mean_absolute_difference_as_percent_of_the_mean_size": 2.5, "mean_absolute_difference_in_changes_between_members_as_percent_of_their_mean_size": null}, "TASK against HSE06": {"on_each_member's_sign": {"agree": 4, "disagree": 0}, "on_each_pair's_order": {"agree": 0, "disagree": 0, "too_close_to_tell": 6}, "mean_difference": -0.0025, "mean_absolute_difference_as_percent_of_the_mean_size": 0.8, "mean_absolute_difference_in_changes_between_members_as_percent_of_their_mean_size": null}, "LAK against HSE06": {"on_each_member's_sign": {"agree": 4, "disagree": 0}, "on_each_pair's_order": {"agree": 0, "disagree": 0, "too_close_to_tell": 6}, "mean_difference": 0.0145, "mean_absolute_difference_as_percent_of_the_mean_size": 3.7, "mean_absolute_difference_in_changes_between_members_as_percent_of_their_mean_size": null}}}, {"quantity": "the holes' optical mass over that of the undoped host's rigid bands with as many, less one, in %", "methods_and_checks": ["Plane-wave PAW calculations in VASP 6.6.1 (our patched build) of ordered supercells with the undoped lattice, on r²SCAN's structures (with rVV10 in a layered host), with no spin–orbit coupling. Our own script unfolds their bands onto the host's. Between two shapes of cell, for 120 donors and acceptors in r²SCAN, the dopant's effect on the Fermi level differed by a median of 0.006 eV (2% of its depth), and for one in ten by over 0.04 eV (9%). Its effect on the mass differed by under 4% of the mass for nine in ten."], "members": [{"member": "Be", "HSE06": 2.0, "r²SCAN": 3.0, "TASK": 3.0, "LAK": 3.0}, {"member": "Mg", "HSE06": 4.0, "r²SCAN": 5.0, "TASK": 6.0, "LAK": 5.0}, {"member": "Zn", "HSE06": 0.0, "r²SCAN": 1.0, "TASK": 0.0, "LAK": 0.0}, {"member": "Cd", "HSE06": 0.0, "r²SCAN": 0.0, "TASK": 0.0, "LAK": 0.0}], "agreement": {"margin": 8.0, "all methods": {"on_each_member's_sign": {"agree": 0, "disagree": 0, "too_close_to_tell": 4}, "on_each_pair's_order": {"agree": 0, "disagree": 0, "too_close_to_tell": 6}}, "r²SCAN against HSE06": {"on_each_member's_sign": {"agree": 0, "disagree": 0, "too_close_to_tell": 4}, "on_each_pair's_order": {"agree": 0, "disagree": 0, "too_close_to_tell": 6}, "mean_difference": 0.75, "mean_absolute_difference_as_percent_of_the_mean_size": null, "mean_absolute_difference_in_changes_between_members_as_percent_of_their_mean_size": null}, "TASK against HSE06": {"on_each_member's_sign": {"agree": 0, "disagree": 0, "too_close_to_tell": 4}, "on_each_pair's_order": {"agree": 0, "disagree": 0, "too_close_to_tell": 6}, "mean_difference": 0.75, "mean_absolute_difference_as_percent_of_the_mean_size": null, "mean_absolute_difference_in_changes_between_members_as_percent_of_their_mean_size": null}, "LAK against HSE06": {"on_each_member's_sign": {"agree": 0, "disagree": 0, "too_close_to_tell": 4}, "on_each_pair's_order": {"agree": 0, "disagree": 0, "too_close_to_tell": 6}, "mean_difference": 0.5, "mean_absolute_difference_as_percent_of_the_mean_size": null, "mean_absolute_difference_in_changes_between_members_as_percent_of_their_mean_size": null}}}, {"quantity": "the rise of the vertical absorption edge with holes, at the undoped lattice, in eV", "methods_and_checks": ["Plane-wave PAW calculations in VASP 6.6.1 (our patched build) of ordered supercells with the undoped lattice, on r²SCAN's structures (with rVV10 in a layered host), with no spin–orbit coupling. Our own script unfolds their bands onto the host's. None of these functionals has the carriers' dynamical screening, which narrows a real doped crystal's gap, and only the hybrid has part of their exchange. The rise of the absorption edge, or of the Fermi level over the valence edge, missed our check: for 10 donors in oxides and GaN, HSE06's was always above the measured one, by a median of 0.24 eV, or 82%, and the meta-GGAs' by 0.23 to 0.29 eV. It had the right order in 39 of the 41 pairs of one lab's samples that differ by over 0.05 eV."], "members": [{"member": "Be", "HSE06": 0.607, "r²SCAN": 0.633, "TASK": 0.652, "LAK": 0.585}, {"member": "Mg", "HSE06": 0.692, "r²SCAN": 0.713, "TASK": 0.766, "LAK": 0.678}, {"member": "Zn", "HSE06": 0.57, "r²SCAN": 0.583, "TASK": 0.6, "LAK": 0.548}, {"member": "Cd", "HSE06": 0.585, "r²SCAN": 0.596, "TASK": 0.612, "LAK": 0.56}], "agreement": {"margin": 0.03, "all methods": {"on_each_member's_sign": {"agree": 4, "disagree": 0}, "on_each_pair's_order": {"agree": 4, "disagree": 0, "too_close_to_tell": 2}}, "r²SCAN against HSE06": {"on_each_member's_sign": {"agree": 4, "disagree": 0}, "on_each_pair's_order": {"agree": 4, "disagree": 0, "too_close_to_tell": 2}, "mean_difference": 0.0178, "mean_absolute_difference_as_percent_of_the_mean_size": 2.9, "mean_absolute_difference_in_changes_between_members_as_percent_of_their_mean_size": 13.7}, "TASK against HSE06": {"on_each_member's_sign": {"agree": 4, "disagree": 0}, "on_each_pair's_order": {"agree": 4, "disagree": 0, "too_close_to_tell": 2}, "mean_difference": 0.044, "mean_absolute_difference_as_percent_of_the_mean_size": 7.2, "mean_absolute_difference_in_changes_between_members_as_percent_of_their_mean_size": 40.2}, "LAK against HSE06": {"on_each_member's_sign": {"agree": 4, "disagree": 0}, "on_each_pair's_order": {"agree": 4, "disagree": 0, "too_close_to_tell": 2}, "mean_difference": -0.0207, "mean_absolute_difference_as_percent_of_the_mean_size": 3.4, "mean_absolute_difference_in_changes_between_members_as_percent_of_their_mean_size": 8.5}}}, {"quantity": "the lattice's mean linear strain over the dopants' density, in Å³", "methods_and_checks": [{"for": ["Be", "C", "Mg", "Zn", "Cd"], "about": "r²SCAN in VASP 6.6.1 (our patched build): the stress of an ordered supercell, relaxed at the undoped lattice, over the host's stiffness. Against measured lattices, for 17 dopants in Si, Ge, diamond, GaAs, GaSb and two oxides, the median error in the strain over the dopants' density was 0.25 Å³, or 9%, with every sign right, which passed our check. In those oxides, Nb's in SrTiO₃ was 1% too large, and Sn's in In₂O₃ 37% too small. It has no layered host."}, {"for": ["Si", "Ge", "Sn"], "about": "r²SCAN in VASP 6.6.1 (our patched build): the stress of an ordered supercell, relaxed at the undoped lattice, over the host's stiffness. Against measured lattices, for 17 dopants in Si, Ge, diamond, GaAs, GaSb and two oxides, the median error in the strain over the dopants' density was 0.25 Å³, or 9%, with every sign right, which passed our check. In those oxides, Nb's in SrTiO₃ was 1% too large, and Sn's in In₂O₃ 37% too small. It has no layered host. "}], "members": [{"member": "Be", "r²SCAN": -10.34}, {"member": "C", "note": "In HSE06, r²SCAN, TASK and LAK its carriers are neither clearly free nor clearly bound. In HSE06, r²SCAN, TASK and LAK a band edge isn't well defined.", "r²SCAN": -12.98}, {"member": "Mg", "r²SCAN": -1.52}, {"member": "Si", "note": "In HSE06, r²SCAN, TASK and LAK its effect on the Fermi level is uncertain. In r²SCAN the gap is inverted.", "r²SCAN": -2.45}, {"member": "Zn", "r²SCAN": -5.66}, {"member": "Ge", "note": "In HSE06 and LAK its carriers are neither clearly free nor clearly bound. In HSE06 and LAK a band edge isn't well defined. In r²SCAN the gap is inverted.", "r²SCAN": -1.14}, {"member": "Cd", "r²SCAN": -1.25}, {"member": "Sn", "note": "In HSE06, r²SCAN, TASK and LAK it mixes so much with the band that its mass is rough.", "r²SCAN": 3.51}]}, {"quantity": "the scattering potential for holes, in eV Å³", "methods_and_checks": ["Plane-wave PAW calculations in VASP 6.6.1 (our patched build) of ordered supercells with the undoped lattice, on r²SCAN's structures (with rVV10 in a layered host), with no spin–orbit coupling. Our own script unfolds their bands onto the host's. The array folds host states near the valence edge onto each other, and the dopant's self-consistent potential mixes them. The scattering potential is the root-mean-square matrix element between those that first become nearly level, about 0.27 eV from the edge and 0.68 Å⁻¹ apart, times the cell's volume. Where a second band is nearly level at the same wavevector, the mean includes the element with it too, which may be zero by symmetry. In the Born approximation the rate of scattering between them goes as its square. It isn't a mobility, and says nothing of scattering between other states. It's left out where the dopant mixes them strongly with further levels. It hasn't been checked against measurements."], "members": [{"member": "Be", "HSE06": 11.0, "r²SCAN": 9.0, "TASK": 5.0, "LAK": 9.0}, {"member": "Mg", "HSE06": 29.0, "r²SCAN": 30.0, "TASK": 28.0, "LAK": 29.0}, {"member": "Zn", "HSE06": 37.0, "r²SCAN": 38.0, "TASK": 43.0, "LAK": 41.0}, {"member": "Cd", "HSE06": 72.0, "r²SCAN": 72.0, "TASK": 79.0, "LAK": 77.0}], "agreement": {"margin": 10.0, "all methods": {"on_each_member's_sign": {"agree": 3, "disagree": 0, "too_close_to_tell": 1}, "on_each_pair's_order": {"agree": 5, "disagree": 0, "too_close_to_tell": 1}}, "r²SCAN against HSE06": {"on_each_member's_sign": {"agree": 3, "disagree": 0, "too_close_to_tell": 1}, "on_each_pair's_order": {"agree": 5, "disagree": 0, "too_close_to_tell": 1}, "mean_difference": 0.0, "mean_absolute_difference_as_percent_of_the_mean_size": 2.7, "mean_absolute_difference_in_changes_between_members_as_percent_of_their_mean_size": 5.2}, "TASK against HSE06": {"on_each_member's_sign": {"agree": 3, "disagree": 0, "too_close_to_tell": 1}, "on_each_pair's_order": {"agree": 5, "disagree": 0, "too_close_to_tell": 1}, "mean_difference": 1.5, "mean_absolute_difference_as_percent_of_the_mean_size": 13.4, "mean_absolute_difference_in_changes_between_members_as_percent_of_their_mean_size": 24.1}, "LAK against HSE06": {"on_each_member's_sign": {"agree": 3, "disagree": 0, "too_close_to_tell": 1}, "on_each_pair's_order": {"agree": 5, "disagree": 0, "too_close_to_tell": 1}, "mean_difference": 1.75, "mean_absolute_difference_as_percent_of_the_mean_size": 7.4, "mean_absolute_difference_in_changes_between_members_as_percent_of_their_mean_size": 13.1}}}, {"quantity": "the Fermi level's depth into the conduction band, in eV", "methods_and_checks": ["Plane-wave PAW calculations in VASP 6.6.1 (our patched build) of ordered supercells with the undoped lattice, on r²SCAN's structures (with rVV10 in a layered host), with no spin–orbit coupling. Our own script unfolds their bands onto the host's. The rise of the absorption edge, or of the Fermi level over the valence edge, missed our check: for 10 donors in oxides and GaN, HSE06's was always above the measured one, by a median of 0.24 eV, or 82%, and the meta-GGAs' by 0.23 to 0.29 eV. It had the right order in 39 of the 41 pairs of one lab's samples that differ by over 0.05 eV. Between two shapes of cell, for 120 donors and acceptors in r²SCAN, the dopant's effect on the Fermi level differed by a median of 0.006 eV (2% of its depth), and for one in ten by over 0.04 eV (9%). Its effect on the mass differed by under 4% of the mass for nine in ten."], "members": [{"member": "Si", "note": "In HSE06, r²SCAN, TASK and LAK its effect on the Fermi level is uncertain. In r²SCAN the gap is inverted.", "HSE06": 1.141, "r²SCAN": 1.088, "TASK": 1.132, "LAK": 1.003}, {"member": "Sn", "note": "In HSE06, r²SCAN, TASK and LAK it mixes so much with the band that its mass is rough.", "HSE06": 1.071, "r²SCAN": 1.026, "TASK": 1.033, "LAK": 0.941}], "agreement": {"margin": 0.03, "all methods": {"on_each_member's_sign": {"agree": 2, "disagree": 0}, "on_each_pair's_order": {"agree": 1, "disagree": 0}}, "r²SCAN against HSE06": {"on_each_member's_sign": {"agree": 2, "disagree": 0}, "on_each_pair's_order": {"agree": 1, "disagree": 0}, "mean_difference": -0.049, "mean_absolute_difference_as_percent_of_the_mean_size": 4.4, "mean_absolute_difference_in_changes_between_members_as_percent_of_their_mean_size": 11.4}, "TASK against HSE06": {"on_each_member's_sign": {"agree": 2, "disagree": 0}, "on_each_pair's_order": {"agree": 1, "disagree": 0}, "mean_difference": -0.0235, "mean_absolute_difference_as_percent_of_the_mean_size": 2.1, "mean_absolute_difference_in_changes_between_members_as_percent_of_their_mean_size": 41.4}, "LAK against HSE06": {"on_each_member's_sign": {"agree": 2, "disagree": 0}, "on_each_pair's_order": {"agree": 1, "disagree": 0}, "mean_difference": -0.134, "mean_absolute_difference_as_percent_of_the_mean_size": 12.1, "mean_absolute_difference_in_changes_between_members_as_percent_of_their_mean_size": 11.4}}}, {"quantity": "the electrons' optical mass, in free electron masses", "methods_and_checks": ["Plane-wave PAW calculations in VASP 6.6.1 (our patched build) of ordered supercells with the undoped lattice, on r²SCAN's structures (with rVV10 in a layered host), with no spin–orbit coupling. Our own script unfolds their bands onto the host's. The masses missed our check against measured plasma energies: for 10 pairs of host and dopant, HSE06's median error was 32%, and the meta-GGAs' 19 to 34%. In HSE06, Mo in In₂O₃ got no mass, and counts as a miss. P in Ge was within 1%, Sn in In₂O₃ about 10% too light, C in GaAs 45% too heavy, and Nb in SrTiO₃ 65% too light. Two labs' masses for Al in ZnO themselves differ by a factor of 1.8. Between two shapes of cell, for 120 donors and acceptors in r²SCAN, the dopant's effect on the Fermi level differed by a median of 0.006 eV (2% of its depth), and for one in ten by over 0.04 eV (9%). Its effect on the mass differed by under 4% of the mass for nine in ten."], "members": [{"member": "Si", "note": "In HSE06, r²SCAN, TASK and LAK its effect on the Fermi level is uncertain. In r²SCAN the gap is inverted.", "HSE06": 0.202, "r²SCAN": 0.207, "TASK": 0.216, "LAK": 0.212}, {"member": "Sn", "note": "In HSE06, r²SCAN, TASK and LAK it mixes so much with the band that its mass is rough.", "HSE06": 0.199, "r²SCAN": 0.204, "TASK": 0.218, "LAK": 0.209}], "agreement": {"margin": 0.02, "all methods": {"on_each_member's_sign": {"agree": 2, "disagree": 0}, "on_each_pair's_order": {"agree": 0, "disagree": 0, "too_close_to_tell": 1}}, "r²SCAN against HSE06": {"on_each_member's_sign": {"agree": 2, "disagree": 0}, "on_each_pair's_order": {"agree": 0, "disagree": 0, "too_close_to_tell": 1}, "mean_difference": 0.005, "mean_absolute_difference_as_percent_of_the_mean_size": 2.5, "mean_absolute_difference_in_changes_between_members_as_percent_of_their_mean_size": null}, "TASK against HSE06": {"on_each_member's_sign": {"agree": 2, "disagree": 0}, "on_each_pair's_order": {"agree": 0, "disagree": 0, "too_close_to_tell": 1}, "mean_difference": 0.0165, "mean_absolute_difference_as_percent_of_the_mean_size": 8.2, "mean_absolute_difference_in_changes_between_members_as_percent_of_their_mean_size": null}, "LAK against HSE06": {"on_each_member's_sign": {"agree": 2, "disagree": 0}, "on_each_pair's_order": {"agree": 0, "disagree": 0, "too_close_to_tell": 1}, "mean_difference": 0.01, "mean_absolute_difference_as_percent_of_the_mean_size": 5.0, "mean_absolute_difference_in_changes_between_members_as_percent_of_their_mean_size": null}}}, {"quantity": "the electrons' optical mass over that of the undoped host's rigid bands with as many, less one, in %", "methods_and_checks": ["Plane-wave PAW calculations in VASP 6.6.1 (our patched build) of ordered supercells with the undoped lattice, on r²SCAN's structures (with rVV10 in a layered host), with no spin–orbit coupling. Our own script unfolds their bands onto the host's. Between two shapes of cell, for 120 donors and acceptors in r²SCAN, the dopant's effect on the Fermi level differed by a median of 0.006 eV (2% of its depth), and for one in ten by over 0.04 eV (9%). Its effect on the mass differed by under 4% of the mass for nine in ten."], "members": [{"member": "Si", "note": "In HSE06, r²SCAN, TASK and LAK its effect on the Fermi level is uncertain. In r²SCAN the gap is inverted.", "HSE06": 1.0, "r²SCAN": 2.0, "TASK": 1.0, "LAK": 2.0}, {"member": "Sn", "note": "In HSE06, r²SCAN, TASK and LAK it mixes so much with the band that its mass is rough.", "HSE06": -1.0, "r²SCAN": 0.0, "TASK": 2.0, "LAK": 0.0}], "agreement": {"margin": 8.0, "all methods": {"on_each_member's_sign": {"agree": 0, "disagree": 0, "too_close_to_tell": 2}, "on_each_pair's_order": {"agree": 0, "disagree": 0, "too_close_to_tell": 1}}, "r²SCAN against HSE06": {"on_each_member's_sign": {"agree": 0, "disagree": 0, "too_close_to_tell": 2}, "on_each_pair's_order": {"agree": 0, "disagree": 0, "too_close_to_tell": 1}, "mean_difference": 1.0, "mean_absolute_difference_as_percent_of_the_mean_size": null, "mean_absolute_difference_in_changes_between_members_as_percent_of_their_mean_size": null}, "TASK against HSE06": {"on_each_member's_sign": {"agree": 0, "disagree": 0, "too_close_to_tell": 2}, "on_each_pair's_order": {"agree": 0, "disagree": 0, "too_close_to_tell": 1}, "mean_difference": 1.5, "mean_absolute_difference_as_percent_of_the_mean_size": null, "mean_absolute_difference_in_changes_between_members_as_percent_of_their_mean_size": null}, "LAK against HSE06": {"on_each_member's_sign": {"agree": 0, "disagree": 0, "too_close_to_tell": 2}, "on_each_pair's_order": {"agree": 0, "disagree": 0, "too_close_to_tell": 1}, "mean_difference": 1.0, "mean_absolute_difference_as_percent_of_the_mean_size": null, "mean_absolute_difference_in_changes_between_members_as_percent_of_their_mean_size": null}}}, {"quantity": "the rise of the vertical absorption edge with electrons, at the undoped lattice, in eV", "methods_and_checks": ["Plane-wave PAW calculations in VASP 6.6.1 (our patched build) of ordered supercells with the undoped lattice, on r²SCAN's structures (with rVV10 in a layered host), with no spin–orbit coupling. Our own script unfolds their bands onto the host's. None of these functionals has the carriers' dynamical screening, which narrows a real doped crystal's gap, and only the hybrid has part of their exchange. The rise of the absorption edge, or of the Fermi level over the valence edge, missed our check: for 10 donors in oxides and GaN, HSE06's was always above the measured one, by a median of 0.24 eV, or 82%, and the meta-GGAs' by 0.23 to 0.29 eV. It had the right order in 39 of the 41 pairs of one lab's samples that differ by over 0.05 eV."], "members": [{"member": "Si", "note": "In HSE06, r²SCAN, TASK and LAK its effect on the Fermi level is uncertain. In r²SCAN the gap is inverted.", "HSE06": 1.01, "r²SCAN": 0.992, "TASK": 1.05, "LAK": 0.894}, {"member": "Sn", "note": "In HSE06, r²SCAN, TASK and LAK it mixes so much with the band that its mass is rough.", "HSE06": 1.004, "r²SCAN": 0.986, "TASK": 0.981, "LAK": 0.888}], "agreement": {"margin": 0.03, "all methods": {"on_each_member's_sign": {"agree": 2, "disagree": 0}, "on_each_pair's_order": {"agree": 0, "disagree": 0, "too_close_to_tell": 1}}, "r²SCAN against HSE06": {"on_each_member's_sign": {"agree": 2, "disagree": 0}, "on_each_pair's_order": {"agree": 0, "disagree": 0, "too_close_to_tell": 1}, "mean_difference": -0.018, "mean_absolute_difference_as_percent_of_the_mean_size": 1.8, "mean_absolute_difference_in_changes_between_members_as_percent_of_their_mean_size": null}, "TASK against HSE06": {"on_each_member's_sign": {"agree": 2, "disagree": 0}, "on_each_pair's_order": {"agree": 0, "disagree": 0, "too_close_to_tell": 1}, "mean_difference": 0.0085, "mean_absolute_difference_as_percent_of_the_mean_size": 3.1, "mean_absolute_difference_in_changes_between_members_as_percent_of_their_mean_size": null}, "LAK against HSE06": {"on_each_member's_sign": {"agree": 2, "disagree": 0}, "on_each_pair's_order": {"agree": 0, "disagree": 0, "too_close_to_tell": 1}, "mean_difference": -0.116, "mean_absolute_difference_as_percent_of_the_mean_size": 11.5, "mean_absolute_difference_in_changes_between_members_as_percent_of_their_mean_size": null}}}, {"quantity": "the scattering potential for electrons, in eV Å³", "methods_and_checks": ["Plane-wave PAW calculations in VASP 6.6.1 (our patched build) of ordered supercells with the undoped lattice, on r²SCAN's structures (with rVV10 in a layered host), with no spin–orbit coupling. Our own script unfolds their bands onto the host's. The array folds host states near the conduction edge onto each other, and the dopant's self-consistent potential mixes them. The scattering potential is the root-mean-square matrix element between those that first become nearly level, about 0.72 eV from the edge and 0.96 Å⁻¹ apart, times the cell's volume. Where a second band is nearly level at the same wavevector, the mean includes the element with it too, which may be zero by symmetry. In the Born approximation the rate of scattering between them goes as its square. It isn't a mobility, and says nothing of scattering between other states. It's left out where the dopant mixes them strongly with further levels. It hasn't been checked against measurements."], "members": [{"member": "Si", "note": "In HSE06, r²SCAN, TASK and LAK its effect on the Fermi level is uncertain. In r²SCAN the gap is inverted.", "HSE06": 89.0, "r²SCAN": 81.0, "TASK": 67.0, "LAK": 84.0}, {"member": "Ge", "note": "In HSE06 and LAK its carriers are neither clearly free nor clearly bound. In HSE06 and LAK a band edge isn't well defined. In r²SCAN the gap is inverted.", "r²SCAN": 140.0, "TASK": 150.0}, {"member": "Sn", "note": "In HSE06, r²SCAN, TASK and LAK it mixes so much with the band that its mass is rough.", "HSE06": 100.0, "r²SCAN": 94.0, "TASK": 110.0, "LAK": 95.0}], "agreement": {"margin": 10.0, "all methods": {"on_each_member's_sign": {"agree": 3, "disagree": 0}, "on_each_pair's_order": {"agree": 3, "disagree": 0}}, "TASK against r²SCAN": {"on_each_member's_sign": {"agree": 3, "disagree": 0}, "on_each_pair's_order": {"agree": 3, "disagree": 0}, "mean_difference": 4.0, "mean_absolute_difference_as_percent_of_the_mean_size": 12.7, "mean_absolute_difference_in_changes_between_members_as_percent_of_their_mean_size": 50.8}, "HSE06 against r²SCAN": {"on_each_member's_sign": {"agree": 2, "disagree": 0}, "on_each_pair's_order": {"agree": 1, "disagree": 0}, "mean_difference": 7.0, "mean_absolute_difference_as_percent_of_the_mean_size": 8.0, "mean_absolute_difference_in_changes_between_members_as_percent_of_their_mean_size": 15.4}, "LAK against r²SCAN": {"on_each_member's_sign": {"agree": 2, "disagree": 0}, "on_each_pair's_order": {"agree": 1, "disagree": 0}, "mean_difference": 2.0, "mean_absolute_difference_as_percent_of_the_mean_size": 2.3, "mean_absolute_difference_in_changes_between_members_as_percent_of_their_mean_size": 15.4}}}]}